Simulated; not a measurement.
{"formula": "ScCo2GeC", "space_group": "Cmcm", "property": "plasma frequency and Fermi velocity", "method": {"name": "r²SCAN", "program": "The DFT code and BoltzTraP2 26.3.1", "known_error": "In our tests on 28 metals, its plasma frequencies missed the measured ones by 13% in the median and were mostly too high, most of all in the magnets Fe and FeSn, at 1.7 and 2.6 times the measured."}, "notes": ["BoltzTraP2 interpolated the bands from 700 irreducible k-points. The sums over the Fermi surface are at 300 K, without spin–orbit coupling. The plasma frequency is Drude's, unscreened. All electrons are taken to have one mean free path λ, which isn't calculated. Correlations that make electrons heavier are left out.", "The remaining notes are on the crystal's structure and ground state.", "r²SCAN puts the magnetic metals Cr, Fe and Co too low in energy beside many of their compounds, so one that has been made can seem unstable, most of all where that element is among its competing phases."], "structure": {"cell": {"a": 3.566, "b": 10.477, "c": 6.678}, "sites": [["Sc", "4c", 0, 0.4582, 0.25], ["Co", "8f", 0, 0.1596, 0.0545], ["Ge", "4c", 0, 0.734, 0.25], ["C", "4a", 0, 0, 0]], "relaxed_in": "r²SCAN", "starting_structure": "a calculated one, made by putting other elements into a structure from the Materials Project or the Crystallography Open Database and relaxing it with the learned potential PET-OMat"}, "values": {"plasma_frequency_eV": 3.1, "rms_fermi_velocity_1e5_m_per_s": 3.83, "resistivity_times_mean_free_path_1e-16_ohm_m2": 20.4, "lowest_plasma_frequency_eV": 2.74, "highest_plasma_frequency_eV": 3.37, "resistivity_times_mean_free_path_along_best_axis_1e-16_ohm_m2": 17.7, "resistivity_times_mean_free_path_along_worst_axis_1e-16_ohm_m2": 28.0}, "ground_state": {"method": "r²SCAN", "program": "dft", "energy_above_hull_meV_per_atom": 20, "magnetic_order": "none"}, "notes_on_the_results": {"notes": ["The plasma frequency is 3.37 eV along c, 3.17 along b and 2.74 along a, with a root mean square of 3.10. On their own k-mesh, these sums have 0.31 states per eV and atom at the Fermi level.", "The resistivity times λ is 17.7 × 10⁻¹⁶ Ω m² along c, 18.4 along b and 28.0 along a, with a harmonic mean of 20.4."]}, "run_times": {"this_property": ["r²SCAN single point with band energies, 5 runs (10 atoms, 400 k-points): from 10 s (bands at 120 k-points) to 17 s (bands at 320 k-points) on 16 vCPUs (AMD EPYC), summing to 71 s.", "BoltzTraP2, band interpolation and Boltzmann transport, 3 runs (10 atoms, 6 bands): from 3 s (120 irreducible k-points) to 7 s (700 irreducible k-points) on 4 vCPUs (AMD EPYC), summing to 15 s.", "Together these used 20 vCPU-minutes."]}}